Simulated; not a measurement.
{"formula": "MoPt6Al", "space_group": "P4/mmm", "property": "optical response and colour of a metal", "method": {"name": "r²SCAN", "program": "dft", "known_error": "In our tests on 21 metals, its reflectance near 633 nm missed the measured one by 4 percentage points in the median, but by 19 to 28 in copper, TiN and AuAl₂, and in an earlier test by 38 in VN."}, "notes": ["The spectrum is that of independent particles, without local fields or spin–orbit coupling. The free electrons' damping isn't calculated, but taken as 0.1 eV. The transitions between bands are smeared by 0.1 eV, and their lifetimes, which would smooth peaks and dips, are left out.", "A reflectance is a flat surface's at normal incidence, and the colour is that of its mirror reflection in daylight. They and ε are means over polarisations. The film is free-standing and has that mean ε, and the sunlight is AM1.5G. The sphere is far smaller than the wavelength, and a value for a range is a mean over photon energy.", "These are the figures of the magnetic order that is given, and can change much with that order. The plasma energy and colour can be far off if the moments are false.", "The lowest plasmon is taken as the first energy at which ε₁ rises through zero with an ε₂ under 2, or under 5 if that zero is sharp.", "The remaining notes are on the crystal's structure and ground state.", "r²SCAN can give a metal moments that are too large, or that the real one lacks, and can choose the wrong order."], "values": {"unscreened_plasma_energy_of_free_electrons_eV": 3.36, "least_unscreened_plasma_energy_over_polarisations_eV": 2.56, "polarisation_of_plasmon_and_onset": "across c", "lowest_plasmon_eV": null, "interband_onset_eV": null, "reflectance_percent": {"450 nm": 63, "550 nm": 63, "633 nm": 61, "650 nm": 61}, "permittivity_at_633_nm": {"ε1": 9.1, "ε2": 38}, "interband_ε2": {"0.5 eV": 63, "0.75 eV": 51, "1 eV": 34, "1.25 eV": 34, "1.5 eV": 39, "2 eV": 38, "3 eV": 24, "5 eV": 6.8}, "colour_CIELAB": {"L*": 83, "a*": -1, "b*": -1, "C*": 1}, "sunlight_absorbed_by_an_opaque_piece_percent": 38, "daylight_through_a_10_nm_film_percent": 11, "width_of_hyperbolic_range_eV": 0.0, "absorption_of_a_small_sphere_in_water_um2_per_um3": {"400 to 700 nm": 8.3, "700 to 1350 nm": 3.1}, "mean_interband_ε2_from_800_to_2500_nm": 42}, "structure": {"cell": {"a": 3.915, "c": 7.856}, "sites": [["Mo", "1a", 0, 0, 0], ["Pt", "1c", 0.5, 0.5, 0], ["Pt", "1d", 0.5, 0.5, 0.5], ["Pt", "4i", 0, 0.5, 0.2488], ["Al", "1b", 0, 0, 0.5]], "relaxed_in": "r²SCAN", "starting_structure": "a calculated one from the Alexandria database"}, "ground_state": {"method": "r²SCAN", "program": "dft", "energy_above_hull_meV_per_atom": 56, "magnetic_order": "ferromagnetic"}, "notes_on_the_results": {"notes": ["The free electrons' plasma energy is 3.36 eV (3.7 across c and 2.6 along c). The plasmon is given for light polarised across c, where the crystal conducts best. That polarisation's ε₁ first rises through zero at 0.85 eV, but with an ε₂ of 46 that is too damped to count as a plasmon. That polarisation has no plasmon up to 24 eV.", "For light polarised across c, the ε₂ of the transitions between bands is already over 1 at 0.3 eV, the lowest energy that is looked at, so no onset is given.", "The absorption of a small sphere of it in water has no strong, clear peak between 0.5 and 5 eV, but rises to 79 μm² per μm³ by 5 eV. The sphere's plasmon needs ε₁ near −3.5 and a small ε₂.", "From 0.33 eV to 0.85 eV, ε₁ is negative for one polarisation and positive for another, and that is the widest of several such stretches. But to count as hyperbolic it has to be larger in size than ε₂ in both, and no such range is 0.05 eV wide. Within that stretch it comes nearest at 0.46 eV, where ε is −19 + 81i across c and 16 + 66i along c."]}, "run_times": {"this_property": ["r²SCAN single point with independent-particle optics (8 atoms, 1,024 k-points, 138 bands, k·p interpolation between the k-points, spin-polarised): 87 s on 16 vCPUs (AMD EPYC)."]}}